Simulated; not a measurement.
{"material": "AlN with Ca on 18.8% of the cation sites and compensating vacancies on 6.25% of the N sites, stress-free", "series": ["AlN with 9 X on cation sites and 3 anion vacancies, in a cell of 48 formula units, stress-free: the element X changes", "AlN with 3n Ca on cation sites and n anion vacancies, in a cell of 48 formula units, stress-free: the number n changes", "Wurtzites with 9 Ca on cation sites and 3 anion vacancies, in a cell of 48 formula units, stress-free: the host changes"], "method": "Plane-wave PAW DFT in our DFT code, with static nuclei, in a neutral periodic cell of 48 formula units, Al39Ca9N45. Structures were searched with the learned potential PET-MAD, which also proposed the steps, and relaxed on r²SCAN+rVV10's forces at the k-point (¼, ¼, ¼). Values in r²SCAN, PBEsol and LDA are each relaxed again in that functional, on its own lattice, and HSE06's are single points on the r²SCAN+rVV10 structures. Energies, gaps and charges are taken on four k-points that include Γ, after a search for lower electronic states, which also tries spin in the main method, and in the others if the gap is narrow. A gap is between the last filled and the first empty level there, a defect's included. The smooth cutoff is centred at 570 eV, or 510 eV in HSE06. The cell's size and c/a are free, and it keeps its hexagonal or cubic shape. The cations are in one fixed quasi-random arrangement. Coordinations are Hoppe's effective ones, with their weighted bond lengths. PET-MAD tried each compensating vacancy or guest anion on each site in turn, separately in each stress-free phase. The layered structure is the wurtzite's own cell, relaxed with each column's mean buckling held at zero, so it needn't be a minimum. Rock salt and zinc blende have a quasi-random arrangement of their own. Two cells' levels are lined up by the mean electrostatic potential at their N atoms. There is no vibrational, surface or interface energy.", "known_errors": ["The checks against measurements give mean differences, for r²SCAN+rVV10 unless another method is named. Our marks were set beforehand. A value's is in brackets, and changes between compositions or stresses have to be within 50% of their size, with 80% going the right way.", "The lattice constant a, against AlScN and GaScN films: 0.8% off on 13 values (mark 1%); the changes are 31% off; 9 of 9 go the right way. This met our marks.", "The ratio c/a, against AlScN, AlBN, GaScN and ZnMgO films: 0.9% off on 20 values (mark 1.5%); the changes are 33% off; 12 of 12 go the right way. This met our marks.", "The HSE06 gap, against AlScN, AlBN, AlYN and ZnMgO films: 12% off on 13 values (mark 10%); the changes are 39% off; 7 of 8 go the right way. This missed our marks.", "The dopant's share past which rock salt is lower than wurtzite, against where it first appears in films: 33% off on 4 values (mark 25%). This missed our marks. It's 49% against 35 to 40% in AlScN, 37% against 58% in ZnMgO, and 19% against 30% in AlCrN.", "Other dopants weren't checked, nor the effects of vacancies or strain.", "VASP's r²SCAN+rVV10 differs by 1% on 7 energies (of 339 meV per formula unit on average).", "In undoped crystals, on 33 energies (of 350 meV per formula unit on average), the differences from the RPA are 3% for r²SCAN+rVV10, 5% for r²SCAN, 9% for PBEsol, 6% for LDA and 4% for HSE06.", "A doped cell's stress-free phases are searched twice, the second time harder. So a lower form may remain.", "Another quasi-random arrangement of the dopants changed 36 energies between phases by 5% on average, and 27 meV per formula unit at most."], "energy_over_the_wurtzite_phase_meV_per_formula_unit": {"layered hexagonal (held flat)": {"r²SCAN+rVV10": 177.8, "r²SCAN": 185.3, "PBEsol": 145.7, "LDA": 142.4, "HSE06": 178.9, "methods_agree_on_the_sign": "yes"}, "rock salt": {"r²SCAN+rVV10": 259.0, "r²SCAN": 288.7, "PBEsol": 192.9, "LDA": 181.0, "HSE06": 265.4, "methods_agree_on_the_sign": "yes"}, "zinc blende": {"r²SCAN+rVV10": 149.8, "r²SCAN": 146.1, "PBEsol": 140.5, "LDA": 145.4, "HSE06": 149.1, "methods_agree_on_the_sign": "yes"}}, "lowest_of_these": {"r²SCAN+rVV10": "wurtzite", "r²SCAN": "wurtzite", "PBEsol": "wurtzite", "LDA": "wurtzite", "HSE06": "wurtzite"}, "changes": {"from": "AlN, stress-free", "the layered hexagonal (held flat) phase's energy over the wurtzite phase's, in meV per formula unit": {"r²SCAN+rVV10": -39.6, "r²SCAN": -42.1, "PBEsol": -39.0, "LDA": -38.8, "HSE06": -37.0, "methods_agree_on_the_sign": "yes"}, "the rock salt phase's energy over the wurtzite phase's, in meV per formula unit": {"r²SCAN+rVV10": -41.9, "r²SCAN": -53.5, "PBEsol": -15.8, "LDA": -13.0, "HSE06": -25.0, "methods_agree_on_the_sign": "yes"}, "the zinc blende phase's energy over the wurtzite phase's, in meV per formula unit": {"r²SCAN+rVV10": 101.9, "r²SCAN": 97.8, "PBEsol": 96.0, "LDA": 100.3, "HSE06": 96.8, "methods_agree_on_the_sign": "yes"}, "the wurtzite phase's gap, in eV": {"r²SCAN+rVV10": -3.89, "r²SCAN": -3.84, "PBEsol": -3.33, "LDA": -3.65, "HSE06": -3.91, "methods_agree_on_the_sign": "yes"}, "the wurtzite phase's last filled and first empty levels, in eV": {"HSE06": [0.53, -3.38]}}, "phases": {"wurtzite": {"search": "PET-MAD relaxed 301 starts, of which 205 kept this phase, and r²SCAN+rVV10 refined 2.", "r²SCAN+rVV10": {"a_A": 3.235, "c_A": 4.988, "c_over_a": 1.542, "mean_u": 0.4086, "least_and_most_buckling_of_a_column_A": [-0.01, 0.7], "volume_per_cation_site_A3": 22.6, "by_element": {"Al": {"coordination": 3.8, "bond_A": 1.893, "bader_charge_e": 2.48}, "Ca": {"coordination": 3.6, "bond_A": 2.304, "bader_charge_e": 1.42}, "N": {"coordination": 3.5, "bond_A": 1.903, "bader_charge_e": -2.44}}}, "r²SCAN": {"a_A": 3.24, "c_A": 5.0}, "PBEsol": {"a_A": 3.245, "c_A": 4.983}, "LDA": {"a_A": 3.219, "c_A": 4.93}, "gap_eV": {"r²SCAN+rVV10": 1.0, "r²SCAN": 1.06, "PBEsol": 0.78, "LDA": 0.77, "HSE06": 1.72}, "lowest_sites_found": [{"what": "anion vacancy", "bonded_sites": ["Al", "Ca", "Ca", "Ca"], "nearest_dopant_A": 1.9, "nearest_vacancy_A": 5.5}, {"what": "anion vacancy", "bonded_sites": ["Al", "Al", "Ca", "Ca"], "nearest_dopant_A": 2.0, "nearest_vacancy_A": 5.5}, {"what": "anion vacancy", "bonded_sites": ["Al", "Al", "Ca", "Ca"], "nearest_dopant_A": 2.0, "nearest_vacancy_A": 5.5}]}, "layered hexagonal (held flat)": {"r²SCAN+rVV10": {"a_A": 3.381, "c_A": 4.38, "c_over_a": 1.296, "mean_u": 0.5, "least_and_most_buckling_of_a_column_A": [0.0, 0.0], "volume_per_cation_site_A3": 21.68, "by_element": {"Al": {"coordination": 4.0, "bond_A": 1.93, "bader_charge_e": 2.5}, "Ca": {"coordination": 3.9, "bond_A": 2.253, "bader_charge_e": 1.39}, "N": {"coordination": 3.8, "bond_A": 1.943, "bader_charge_e": -2.44}}}, "r²SCAN": {"a_A": 3.386, "c_A": 4.389}, "PBEsol": {"a_A": 3.393, "c_A": 4.37}, "LDA": {"a_A": 3.364, "c_A": 4.325}, "gap_eV": {"r²SCAN+rVV10": 1.01, "r²SCAN": 1.05, "PBEsol": 0.69, "LDA": 0.71, "HSE06": 1.63}, "last_filled_and_first_empty_levels'_shifts_from_the_wurtzite_phase_eV": {"HSE06": [0.75, 0.66]}}, "rock salt": {"search": "PET-MAD relaxed 219 starts, of which 204 kept this phase, and r²SCAN+rVV10 refined 8.", "r²SCAN+rVV10": {"a_A": 4.269, "volume_per_cation_site_A3": 19.44, "by_element": {"Al": {"coordination": 4.7, "bond_A": 1.981, "bader_charge_e": 2.5}, "Ca": {"coordination": 5.9, "bond_A": 2.39, "bader_charge_e": 1.42}, "N": {"coordination": 4.4, "bond_A": 1.993, "bader_charge_e": -2.45}}}, "r²SCAN": {"a_A": 4.279}, "PBEsol": {"a_A": 4.265}, "LDA": {"a_A": 4.225}, "gap_eV": {"r²SCAN+rVV10": 2.19, "r²SCAN": 2.28, "PBEsol": 1.6, "LDA": 1.64, "HSE06": 2.86}, "last_filled_and_first_empty_levels'_shifts_from_the_wurtzite_phase_eV": {"HSE06": [0.33, 1.47]}, "lowest_sites_found": [{"what": "anion vacancy", "bonded_sites": ["Al", "Al", "Al", "Al", "Al", "Ca"], "nearest_dopant_A": 2.1, "nearest_vacancy_A": 6.0}, {"what": "anion vacancy", "bonded_sites": ["Al", "Al", "Al", "Al", "Al", "Ca"], "nearest_dopant_A": 2.1, "nearest_vacancy_A": 6.0}, {"what": "anion vacancy", "bonded_sites": ["Al", "Al", "Al", "Al", "Ca", "Ca"], "nearest_dopant_A": 2.1, "nearest_vacancy_A": 6.0}]}, "zinc blende": {"search": "PET-MAD relaxed 211 starts, of which 210 kept this phase, and r²SCAN+rVV10 refined 18.", "r²SCAN+rVV10": {"a_A": 4.531, "volume_per_cation_site_A3": 23.26, "by_element": {"Al": {"coordination": 3.8, "bond_A": 1.891, "bader_charge_e": 2.47}, "Ca": {"coordination": 3.5, "bond_A": 2.284, "bader_charge_e": 1.42}, "N": {"coordination": 3.5, "bond_A": 1.899, "bader_charge_e": -2.42}}}, "r²SCAN": {"a_A": 4.539}, "PBEsol": {"a_A": 4.54}, "LDA": {"a_A": 4.499}, "gap_eV": {"r²SCAN+rVV10": 1.51, "r²SCAN": 1.55, "PBEsol": 1.2, "LDA": 1.26, "HSE06": 2.21}, "last_filled_and_first_empty_levels'_shifts_from_the_wurtzite_phase_eV": {"HSE06": [0.0, 0.5]}, "lowest_sites_found": [{"what": "anion vacancy", "bonded_sites": ["Al", "Al", "Al", "Al"], "nearest_dopant_A": 3.8, "nearest_vacancy_A": 3.2}, {"what": "anion vacancy", "bonded_sites": ["Al", "Al", "Ca", "Ca"], "nearest_dopant_A": 2.0, "nearest_vacancy_A": 3.2}, {"what": "anion vacancy", "bonded_sites": ["Al", "Al", "Ca", "Ca"], "nearest_dopant_A": 2.0, "nearest_vacancy_A": 6.4}]}}, "r²SCAN+rVV10_structure_of_the_wurtzite_phase": {"cell_A": [[9.706, 0.0, 0.0], [0.0, 11.207, 0.0], [0.0, 0.0, 9.975]], "fractional_positions": {"Al": "0.0033 0.9955 0.0038; 0.1711 0.2462 0.0042; 0.9989 0.1643 0.2515; 0.1469 0.4100 0.2507; 0.9984 0.0002 0.5052; 0.1614 0.2597 0.4958; 0.0018 0.1614 0.7539; 0.1248 0.3923 0.7718; 0.0041 0.5045 0.0032; 0.1592 0.7481 0.0070; 0.0055 0.6731 0.2548; 0.1561 0.9204 0.2577; 0.9920 0.5041 0.5057; 0.1552 0.7617 0.5084; 0.9981 0.6724 0.7554; 0.1609 0.9183 0.7599; 0.5126 0.2573 0.0086; 0.3278 0.1691 0.2450; 0.4510 0.3631 0.2955; 0.5194 0.2476 0.5091; 0.3412 0.1602 0.7651; 0.3389 0.4901 0.0278; 0.5038 0.7308 0.9671; 0.5073 0.9357 0.2607; 0.5134 0.7524 0.4990; 0.5121 0.9277 0.6939; 0.8395 0.2469 0.0006; 0.6788 0.1635 0.2581; 0.6888 0.0051 0.4993; 0.8424 0.2521 0.5081; 0.6754 0.1666 0.7553; 0.8407 0.4149 0.7373; 0.6769 0.4936 0.9295; 0.8543 0.7522 0.0078; 0.8440 0.9199 0.2598; 0.6718 0.5060 0.5261; 0.8375 0.7511 0.5040; 0.6855 0.6816 0.7687; 0.8460 0.9165 0.7525", "Ca": "0.3493 0.9825 0.9994; 0.3229 0.0210 0.4893; 0.4657 0.4059 0.7471; 0.3450 0.6881 0.2306; 0.3182 0.5046 0.4623; 0.3266 0.6738 0.7393; 0.6598 0.9841 0.9987; 0.8097 0.4240 0.2497; 0.6560 0.6802 0.2160", "N": "0.0006 0.0052 0.1940; 0.1605 0.2471 0.1910; 0.0038 0.1646 0.4464; 0.1239 0.4088 0.4359; 0.0046 0.0054 0.6948; 0.1752 0.2495 0.6923; 0.0079 0.1650 0.9425; 0.1730 0.4153 0.9468; 0.0114 0.5134 0.1876; 0.1494 0.7654 0.1922; 0.9995 0.6648 0.4476; 0.1404 0.9118 0.4414; 0.0102 0.5041 0.6990; 0.1385 0.7656 0.6936; 0.0038 0.6618 0.9424; 0.1527 0.9050 0.9450; 0.3316 0.0056 0.2395; 0.5105 0.2369 0.1962; 0.3432 0.2287 0.4224; 0.5308 0.4122 0.4580; 0.3392 0.9952 0.7300; 0.5039 0.2211 0.6890; 0.3433 0.1897 0.9487; 0.5100 0.4243 0.9724; 0.3308 0.4723 0.2203; 0.5056 0.8223 0.1213; 0.3393 0.6984 0.4903; 0.5271 0.9137 0.4782; 0.5273 0.7784 0.7766; 0.3314 0.6519 0.9767; 0.6771 0.0024 0.2304; 0.8373 0.2367 0.1899; 0.6808 0.1697 0.4505; 0.8286 0.4205 0.4864; 0.6843 0.0045 0.6992; 0.8434 0.2490 0.6988; 0.6710 0.1853 0.9397; 0.8471 0.4136 0.9413; 0.8533 0.7621 0.1953; 0.6684 0.6649 0.4627; 0.8411 0.9144 0.4518; 0.6756 0.5124 0.7259; 0.8379 0.7524 0.6953; 0.6857 0.6575 0.9651; 0.8551 0.9055 0.9379"}}, "run_times": ["one phase's search with PET-MAD, and its r²SCAN+rVV10 relaxations in our DFT code, 6 runs (93 atoms): 686 to 2,380 s each on 8 vCPUs (AMD EPYC, AMD EPYC 9755, Intel Xeon).", "one route's r²SCAN+rVV10 relaxations and elastic bands in our DFT code, with starts and steps from PET-MAD (93 atoms): 329 s on 8 vCPUs (Intel Xeon).", "r²SCAN+rVV10 single points in our DFT code, with a search for lower electronic states and Bader charges (93 atoms): 521 s on 8 vCPUs (Intel Xeon).", "the phases, bands and saddle relaxed again in r²SCAN, in our DFT code, with steps from PET-MAD (93 atoms): 306 s on 8 vCPUs (Intel Xeon).", "r²SCAN single points in our DFT code, with a search for lower electronic states (93 atoms): 75 s on 8 vCPUs (Intel Xeon).", "the phases, bands and saddle relaxed again in PBEsol, in our DFT code, with steps from PET-MAD (93 atoms): 233 s on 8 vCPUs (Intel Xeon).", "PBEsol single points in our DFT code, with a search for lower electronic states (93 atoms): 248 s on 8 vCPUs (Intel Xeon).", "the phases, bands and saddle relaxed again in LDA, in our DFT code, with steps from PET-MAD (93 atoms): 147 s on 8 vCPUs (AMD EPYC).", "LDA single points in our DFT code, with a search for lower electronic states (93 atoms): 73 s on 8 vCPUs (Intel Xeon).", "HSE06 single points in our DFT code, with a search for lower electronic states (93 atoms): 886 s on 16 vCPUs (AMD EPYC)."]}